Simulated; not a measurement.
{"formula": "InAl3P4", "space_group": "P-43m", "property": "a dopant's or impurity's charge states, levels and formation energy", "of": {"defect": "Ca on Al's site"}, "series": ["Guests on Al's site in InAl3P4 (P-43m)", "Ca on Al's site in different crystals"], "results": {"r²SCAN": {"method": {"name": "r²SCAN supercell at one k-point, searched from several starting structures in PBEsol, corrected for its size, and set against HSE06's band edges, with the energies of the states that are stable or nearly so from a larger supercell of 96 atoms", "program": "VASP 6.6.1 for the supercells and the alignment of the band edges, and our DFT code for the host's permittivities, gap in HSE06 and competing phases, with our own scripts for the search, the relaxations and the size correction", "known_error": "As it's run here, 23 levels of single acceptors were 0.20 eV from measured ones on average, or 48% of their mean depth, and mostly too deep. It gave no value for 1 more, which may be the harder ones. The tests of the method as it's run here weren't blind: the calculation, and our rules for which values count, were refined after results on those cases had been seen, though nothing was fitted to them. With earlier builds and no larger supercell, a blind test missed our pass mark on 15 acceptors, whose depths were 0.20 eV from measured ones on average (75% of the mean depth), and mostly too large. Localised holes have come out as much as 0.8 eV too deep, which for Zn in Ga₂O₃ was 108% of the measured depth. Formation energies were checked only for 8 interstitial 3d metals in Si, and were 0.43 eV (16%) from measured ones on average, and mostly too low.", "formation_energies": "They are VASP's, all lowered by 0.02 eV, which is our DFT code's difference from it on single points at a charge of −1, each with its own elements. That is because VASP's PAW files here are lighter."}, "values": {"host_band_gap_in_HSE06_eV": 2.4, "stable_charges": [0, -1], "further_charges_may_be_stable": true, "transition_levels": [{"charges": "0/-1", "rests_on": "the carrier's orbital in the distorted cell without it, which avoids self-interaction", "above_valence_band_eV": 0.53, "below_conduction_band_eV": 1.87, "kind": "hole localised at the defect"}], "formation_energy_with_fermi_level_at_valence_band_top_eV": {"+1": 3.04, "0": 2.51, "-1": 3.04}, "formation_energy_with_fermi_level_in_mid_gap_eV": 1.84, "growth_for_these_energies": {"favours_the_defect": "most", "chemical_potentials_from_elements_at_0_K_eV": {"Ca": -2.4, "Al": -1.25}, "in_equilibrium_with": ["the phases into which the crystal would decompose, in its place", "solid AlP from the Materials Project", "solid Ca₅P₈ from the Materials Project", "solid Ca₃Al₂P₄ from the Materials Project"]}, "unpaired_electrons": {"0": 1, "-1": 0}}, "bader_charges": {"method": "Bader's partition of r²SCAN's density in our DFT code, on VASP's structures and spins, in units of e. They are usually much smaller than formal charges.", "by_the_cell's_charge": {"−1": {"guest": 1.42, "atom_that_it_replaces": 2.2, "nearest_neighbours": [{"element": "P", "count": 4, "mean_charge": -1.85, "in_the_perfect_crystal": -1.89}]}}}, "second_code": {"method": "Our DFT code repeated the stable states in r²SCAN as single points on VASP's structures and spins, with its own PAW files and its own energies of the elements. It then searched each for a lower electronic state, with the spin free and the atoms held. The structures, the band edges, any change in a larger supercell and any hydrogen-like estimate are taken from the first calculation, so those aren't checked. For a localised carrier only the closed shell at its structure was repeated, since its energy is taken from that.", "levels_above_valence_band": {"(0/−1)": {"VASP_eV": 0.53, "dft_eV": 0.52, "difference_as_percent_of_the_gap": -0.5}}, "formation_energy_from_the_elements_in_mid_gap": {"VASP_eV": 0.71, "dft_eV": 0.69, "difference_as_percent": -3.5}, "search_by_charge": {"−1": "It found no state more than 0.05 eV lower."}}}, "HSE06": {"method": {"name": "HSE06 supercell at one k-point, with the atoms relaxed from where r²SCAN left them after a search in PBEsol, and corrected for its size, with r²SCAN's changes of energy in a larger supercell of 96 atoms", "program": "Our DFT code, after the semilocal runs in VASP 6.6.1, with our own scripts for the search, the relaxations and the size correction", "known_error": "As it's run here, 22 levels of single acceptors were 0.12 eV from measured ones on average, or 29% of their mean depth. It gave no value for 2 more, which may be the harder ones. The tests of the method as it's run here weren't blind: the calculation, and our rules for which values count, were refined after results on those cases had been seen, though nothing was fitted to them. It usually binds a localised hole less deeply than the study in r²SCAN does."}, "values": {"host_band_gap_eV": 2.4, "stable_charges": [0, -1], "further_charges_may_be_stable": true, "transition_levels": [{"charges": "0/-1", "above_valence_band_eV": 0.36, "below_conduction_band_eV": 2.05}], "capture_of_a_carrier": {"charge_before": 0, "captures": "electron", "zero_phonon_line_eV": 2.05, "relaxation_energy_eV": 0.27, "mean_phonon_energy_meV": 33, "huang_rhys_factor": 8.1, "classical_barrier_to_nonradiative_capture_eV": 2.93, "emission_peak_if_radiative_eV": 1.78, "emission_width_at_300_K_eV": 0.3}}}, "DD-RSH-CAM": {"method": {"name": "DD-RSH-CAM supercell at one k-point, with the atoms relaxed from where r²SCAN left them after a search in PBEsol, and corrected for its size, with r²SCAN's changes of energy in a larger supercell of 96 atoms", "program": "Our DFT code, after the semilocal runs in VASP 6.6.1, with our own scripts for the search, the relaxations and the size correction", "known_error": "As it's run here, 20 levels of single acceptors were 0.53 eV from measured ones on average, or 122% of their mean depth, and mostly too deep. We count that as a miss. It gave no value for 4 more, which may be the harder ones. The tests of the method as it's run here weren't blind: the calculation, and our rules for which values count, were refined after results on those cases had been seen, though nothing was fitted to them. Localised holes have come out over 1 eV too deep, which for Li in MgO is over 150% of the measured depth."}, "values": {"stable_charges": null, "transition_levels": null}}}, "agreement": "The functionals r²SCAN and HSE06 agree that this defect can turn negative (an acceptor level), and that it is stable at a charge of 0 and −1. A level counts here however deep it is, and needn't dope the crystal. Further charges may be stable in each. The defect has no settled list of charges in DD-RSH-CAM. The one level that can be compared is (0/−1): r²SCAN and HSE06 put it 22% and 15% of the way up their gaps, and differ by 7% of the gap. Levels that aren't settled in DD-RSH-CAM are left out of this comparison, and may differ more. These results aren't independent: the hybrids start from r²SCAN's structures and spins, or from each other's, and try no other charge, and r²SCAN takes HSE06's band edges.", "formation_energy_from_the_elements_in_mid_gap": {"about": "The guest comes from its element at 0 K, and any atom that it replaces returns to its own, so no compound limits their chemical potentials. The Fermi level is in the middle of HSE06's gap, and each method has its own lowest charge there. The elements have r²SCAN's structures and magnetic orders in each method, but for weak moments and moves worth under 0.05 eV, and any change that r²SCAN found in a larger supercell is added in each. Unless it's noted otherwise, the r²SCAN and rev-vdW-DF2 values are VASP's, shifted by our DFT code's difference from it on single points in r²SCAN. The HSE06 value comes from the same code and supercells as its levels, with no dispersion forces. The rev-vdW-DF2 value comes from single points in VASP on r²SCAN's structures and spins, at each charge within 0.5 eV of the lowest in r²SCAN. HSE06's and rev-vdW-DF2's formation energies haven't been checked against measurements.", "r²SCAN": {"program": "VASP, shifted towards our DFT code", "charge": -1, "energy_eV": 0.69}, "HSE06": {"program": "our DFT code", "charge": -1, "energy_eV": 0.79, "by_charge_with_fermi_level_at_valence_band_top_eV": {"0": 1.64, "−1": 2.0}}, "rev-vdW-DF2": {"program": "VASP, shifted towards our DFT code", "charge": -1, "energy_eV": 0.74}, "agreement": {"on_the_sign": "they agree", "spread_eV": 0.1, "spread_as_percent_of_the_mean_size": 14}}, "explaining_quantities": {"about": "These are for the first supercell, and the charges that came out stable, except those whose energy is only an estimate. Each functional relaxes from the last one's structure, and stops once it's predicted to gain under 8 meV more (16 in r²SCAN, after its first step), so distances may be a few hundredths of an Å off its own minimum, or still the last one's. One k-point can split bonds that should be equal, by as much as 6% for a soft centre in a narrow gap, and so a splitting of that size doesn't show a real distortion. A guest's move off its site may be false too. Orbitals are Kohn–Sham ones at the supercell's one k-point, which misses the band edges, and count from that functional's own valence-band top with no correction for the cell's charge, so they aren't transition levels. The nearest atoms needn't all be bonded.", "host_band_edges_on_r²SCAN's_structure_with_the_mean_potentials_aligned": {"r²SCAN": {"valence_band_top_eV": 0.0, "conduction_band_bottom_eV": 2.06}, "HSE06": {"valence_band_top_eV": -0.28, "conduction_band_bottom_eV": 2.12}}, "host_static_permittivity_in_r²SCAN_principal_values": [10.2, 10.2, 10.2], "r²SCAN": {"moments_and_shares": "within VASP's atomic spheres", "nearest_atoms_of_the_replaced_atom_Å": {"P": [2.38, 2.38, 2.38, 2.38]}, "by_charge": {"0": {"nearest_atoms_Å": {"P": [2.69, 2.7, 2.72, 2.76]}, "guest_off_its_site_Å": 0.26, "largest_move_of_a_host_atom_Å": 0.63, "percent_of_the_trapped_carrier_on_the_guest": 8}, "-1": {"nearest_atoms_Å": {"P": [2.7, 2.7, 2.7, 2.7]}, "guest_off_its_site_Å": 0.04, "largest_move_of_a_host_atom_Å": 0.34, "the_cell's_moment_μB": 0, "highest_filled_orbital": {"eV": -0.01, "percent_on_the_guest": 8}, "lowest_empty_orbital": {"eV": 2.46, "percent_on_the_guest": 3}}}}, "HSE06": {"moments_and_shares": "Hirshfeld's and Voronoi's, in our DFT code", "nearest_atoms_of_the_replaced_atom_Å": {"P": [2.38, 2.38, 2.38, 2.39]}, "by_charge": {"0": {"nearest_atoms_Å": {"P": [2.69, 2.69, 2.72, 2.78]}, "guest_off_its_site_Å": 0.26, "largest_move_of_a_host_atom_Å": 0.64, "the_cell's_moment_μB": 1, "moment_on_the_guest_μB": 0.08, "highest_filled_orbital": {"eV": -0.16, "percent_on_the_guest": 6}, "lowest_empty_orbital": {"eV": 0.56, "percent_on_the_guest": 8}}, "-1": {"nearest_atoms_Å": {"P": [2.68, 2.68, 2.69, 2.69]}, "guest_off_its_site_Å": 0.03, "largest_move_of_a_host_atom_Å": 0.32, "the_cell's_moment_μB": 0, "highest_filled_orbital": {"eV": -0.11, "percent_on_the_guest": 7}, "lowest_empty_orbital": {"eV": 2.84, "percent_on_the_guest": 2}}}}, "DD-RSH-CAM": {"moments_and_shares": "Hirshfeld's and Voronoi's, in our DFT code", "nearest_atoms_of_the_replaced_atom_Å": {"P": [2.38, 2.38, 2.38, 2.38]}, "by_charge": {"+1": {"is_settled": false, "nearest_atoms_Å": {"P": [2.71, 2.72, 2.79, 2.79]}, "guest_off_its_site_Å": 0.3, "largest_move_of_a_host_atom_Å": 0.57, "the_cell's_moment_μB": 2, "moment_on_the_guest_μB": 0.16, "highest_filled_orbital": {"eV": -0.39, "percent_on_the_guest": 5}, "lowest_empty_orbital": {"eV": 0.64, "percent_on_the_guest": 9}}, "0": {"is_settled": false, "nearest_atoms_Å": {"P": [2.69, 2.7, 2.72, 2.78]}, "guest_off_its_site_Å": 0.27, "largest_move_of_a_host_atom_Å": 0.65, "the_cell's_moment_μB": 1, "moment_on_the_guest_μB": 0.08, "highest_filled_orbital": {"eV": -0.15, "percent_on_the_guest": 6}, "lowest_empty_orbital": {"eV": 0.76, "percent_on_the_guest": 8}}, "-1": {"is_settled": false, "nearest_atoms_Å": {"P": [2.68, 2.68, 2.69, 2.69]}, "guest_off_its_site_Å": 0.03, "largest_move_of_a_host_atom_Å": 0.32, "the_cell's_moment_μB": 0, "highest_filled_orbital": {"eV": -0.1, "percent_on_the_guest": 7}, "lowest_empty_orbital": {"eV": 3.0, "percent_on_the_guest": 2}}}}}, "structure": {"host": {"relaxed_in": "r²SCAN", "relaxed_by": "our DFT code", "cell": {"a": 5.579}, "sites": [["In", "1a", 0, 0, 0], ["Al", "3c", 0, 0.5, 0.5], ["P", "4e", 0.261, 0.261, 0.261]], "starting_structure": "an ordered model of a disordered alloy, made by putting other elements into a structure from the Materials Project or the Crystallography Open Database and relaxing it with the learned potential PET-OMat"}, "defect_in_r²SCAN": {"supercell_vectors_Å": [[-5.579, -5.579, 5.579], [-5.579, 5.579, 5.579], [-5.579, 0.0, -11.159]], "the_16_nearest_atoms_from_the_guest_by_charge_Å": {"0": [["P", -1.73, 1.27, -1.62], ["P", -1.71, -1.65, 1.28], ["P", 1.5, -1.63, -1.58], ["P", 1.76, 1.5, 1.52], ["In", -0.16, 2.68, 2.69], ["Al", 2.82, 2.71, -0.21], ["Al", 2.83, -0.23, 2.73], ["Al", -2.95, -0.23, 2.62], ["In", -0.13, 2.61, -2.98], ["Al", -2.96, 2.63, -0.2], ["In", -0.11, -3.0, 2.61], ["Al", 2.73, -0.22, -2.97], ["Al", 2.74, -3.02, -0.2], ["Al", -2.93, -0.17, -2.98], ["In", -0.09, -2.98, -2.95], ["Al", -2.94, -3.02, -0.14]], "-1": [["P", 1.7, 1.47, 1.5], ["P", -1.68, 1.47, -1.52], ["P", -1.65, -1.55, 1.48], ["P", 1.65, -1.55, -1.48], ["In", 0.03, 2.77, 2.79], ["In", -0.02, 2.77, -2.81], ["Al", -2.84, -0.08, 2.8], ["In", 0.0, -2.86, 2.79], ["Al", -2.85, 2.8, -0.03], ["Al", 2.85, -0.08, -2.81], ["In", 0.02, -2.86, -2.81], ["Al", 2.86, 2.8, 0.02], ["Al", -2.85, -0.02, -2.84], ["Al", 2.87, -0.02, 2.83], ["Al", -2.86, -2.89, 0.03], ["Al", 2.87, -2.89, -0.04]]}}}, "notes": {"on all the methods": ["Charges from +1 to −1 were calculated, in a supercell of 48 atoms whose images lie 9.7 Å apart. There, at one mean-value k-point, away from Γ, VASP relaxed 30 defect structures with PBEsol, and then, with r²SCAN, the best at each charge that the defect held. A relaxation stops, often at its first step in the second functional, once it is predicted to gain under 4 meV more in the first or 8 meV in the second (16 after its first step), and that gain is counted. One that runs out of steps may have up to 50 meV left. The size correction (after Kumagai and Oba) uses a static permittivity of 10.2. Of the structures in PBEsol, 20 began from random distortions, at charges of +1, 0 and −1. Where PBEsol left other forms near the best there, the lowest few were relaxed in r²SCAN too. That stage found no clearly lower state that is counted.", "Every value leaves out spin–orbit coupling, which in r²SCAN narrows the host's gap by 0.04 eV (2%).", "The host was relaxed with its symmetry kept. On a coarser k-mesh that both codes took, VASP's gap with the supercell's PAW files differs from our DFT code's in HSE06 by +0.001 eV (+0.1%), and in DD-RSH-CAM by +0.004 eV (+0.1%).", "DD-RSH-CAM's share of exact exchange comes from the electronic permittivity in r²SCAN, and wasn't made self-consistent. Fitted to the screening in the random-phase approximation on r²SCAN's bands, its inverse range is 1.23 Å⁻¹.", "The search can still miss a lower structure. In 91 settled defects of a random sample, twelve further random starting structures at each charge that they held lowered the least energy at some Fermi level by over 0.1 eV in 11, in r²SCAN's first supercell. The median of those falls was 0.4 eV (17% of the gap), and the largest 1.9 eV. Counting unstable charges too, 27 of 424 states fell by over 0.1 eV. This record's values include no such further random structures.", "To scale any error here, 0.1 eV is 4.2% of this crystal's gap in HSE06. The tests and other runs of ours that the methods' notes cite mostly used earlier builds of the programs."], "on r²SCAN": ["Aligned by the mean electrostatic potential, HSE06's valence-band top lies 0.28 eV below r²SCAN's, and its conduction-band bottom 0.06 eV above r²SCAN's, whose gap is 2.06 eV with the supercell's settings. Unless it is said below, a deep level stays put while those edges move, so its depth changes by that edge's shift.", "With r²SCAN, VASP also relaxed the states that are stable or nearly so in a larger supercell, of 96 atoms whose images lie 13.7 Å apart, and corrected them likewise. That changed their energies by +0.02 eV at 0 with the hole trapped and +0.08 eV at −1. One more state was run in that cell, but at a charge of 0 in a form that isn't r²SCAN's stable one, a carrier that was held in the first cell didn't stay localised there by our test, which can be too strict, so its energy is less sure. The results include those changes, while the structures and the relaxation that follows a capture are the first cell's. Any other charge takes the change of the nearest one that was repeated without a trapped carrier. Counting from the valence-band top, the first cell alone gave (0/−1) at 0.47 eV.", "At the level (0/−1) the hole is localised on a single P (one with 2 Al, 1 Ca and 1 In neighbours). Its energy is taken from the orbital that it empties, in the distorted cell with that orbital filled, since r²SCAN would spread it out, and moves with the valence-band top from r²SCAN to HSE06. It isn't known whether the defect can turn positive, since no starting structure put a second hole into the first one's distortion.", "At a charge of −1, it has 4 P at 2.70 Å, where Al had 4 P at 2.38 Å. At a charge of 0 the defect has the localised hole. 49% of its orbital is on one P, with 8% on one Ca and 7% on another P nearby. The first P's 2 bonds to Al, of 2.31 Å, lengthen by 0.05 Å, its bond to In, of 2.48 Å, lengthens by 0.06 Å, and its bond to Ca, of 2.70 Å, lengthens by 0.06 Å. The P moves 0.22 Å relative to those neighbours.", "These energies put the crystal 12 meV per atom above its competing phases of other formulas, which is within the functional's error, so it is taken as level with them, which narrows the chemical potentials' range or fixes them.", "The following capture's numbers are only for information, and aren't settled, since the carrier is loosely trapped, and in an earlier test in GaN such a one's emission came out 0.8 eV too low, or 23% of its gap. At a charge of 0 the defect can capture an electron from the conduction-band bottom, which frees 1.87 eV. The atoms then move, by 2.9 amu^½ Å in mass-weighted distance, and give 0.24 eV to phonons, so the emission peaks at 1.63 eV. Of that relaxation, 0.03 eV is the correction for the cell's size, mostly for the ions' polarisation beyond it. The motion and its forces are only those within the cell. By the forces that set off that motion, the phonons' mean energy is 33 meV, and so the Huang–Rhys factor is 7.4. That makes the band 0.21 eV wide at half its height in the cold, and 0.28 eV at 300 K. The two states' parabolas cross 2.8 eV up, which is the classical barrier to capture without light. Any error in HSE06's gap passes into these energies.", "The supercell's shape and volume were held, and the strain around this Ca reaches its images, so the formation energies may be too high or too low.", "At a charge of +1, where it isn't stable, the last carriers may be the band's own, which only so small a cell holds near the defect. In GaN, two holes that spread as far over their neighbours as this one still came out about 0.2 eV too deep, or 6% of its gap, in the larger supercell. HSE06 often makes so wide a gap too narrow, by a few tenths of an eV or, in the widest, by over 2 eV, so levels may lie further from one edge or both than is given, and one just inside the true gap may be missed. The edges' error also passes into the formation energies of charged states, and of those with a shallow or localised carrier.", "The chemical potentials rest on energies at 0 K in r²SCAN, by our DFT code, of the elements, the host and any competing phases, each relaxed within its symmetry and searched for lower magnetic states in small cells. Those phases were picked from lists of known and predicted crystals by earlier calculations and learned potentials' estimates, so one may have been missed. Unmeasured cells that seem to be only the host with a little of the guest weren't counted.", "Only the nearest neighbours are listed, so longer bonds may be left out."], "on HSE06": ["Our DFT code then relaxed the perfect cell and four of the defect's structures in HSE06, on the same lattice. The perfect cell's atoms moved by up to 0.01 Å, which gained 0.00 eV, and the defect's structures were given the same moves beforehand. The valence-band top and the gap of 2.40 eV are HSE06's by our DFT code for the crystal's own cell, whose atoms were relaxed likewise, but on a k-mesh and with its symmetry kept. That hardly changed the gap.", "At each structure's end our DFT code searched for a lower electronic state, with the net spin free. The atoms were held in that search, so it can miss a state that is lower only once they have moved. For the states that count it found none more than 0.03 eV lower.", "With r²SCAN, VASP also relaxed the states that are stable or nearly so in a larger supercell, of 96 atoms whose images lie 13.7 Å apart, and corrected them likewise. That changed their energies by +0.02 eV at 0 and +0.08 eV at −1. One more state was run in that cell, but at a charge of 0 in a form that isn't r²SCAN's stable one, a carrier that was held in the first cell didn't stay localised there by our test, which can be too strict, so its energy is less sure. HSE06 wasn't run in that cell, and its energies at those charges are given the same changes. Any other charge takes the change of the nearest one that was repeated without a trapped carrier. Where its own hole is spread and not trapped, that state takes the change of the one without it.", "As the Fermi level rises through the gap, the defect's charge goes from 0 to −1. (0/−1) lies 0.36 eV above the valence-band top and 2.05 eV below the conduction-band bottom. No positive state was found to be stable in the gap (but no starting structure put a second hole into the first one's distortion).", "Counting from the valence-band top, the study from r²SCAN's energies, in the same gap, has (0/−1) at 0.53 eV. That study's energy at a charge of 0 isn't plain r²SCAN's, whose self-interaction tends to spread a carrier. The trapped hole's energy is taken from its orbital, as calculated in the same structure without that carrier.", "At a charge of −1, it has 4 P at 2.68 Å, where Al had 4 P at 2.38 Å. At a charge of 0, with one unpaired electron and 49% of the atoms' spin on one P, it has 4 P at 2.69 to 2.78 Å, where Al had 4 P at 2.38 Å, and lies 0.3 Å off the site.", "The defect's own relaxation in HSE06 gained 0.02 eV at +1, 0.00 eV at 0 and 0.01 eV at −1. With self-interaction taken out, the study in r²SCAN traps a hole 0.53 eV from the valence-band top, at a charge of 0. Methods can differ by half an eV or more on such a carrier, even on one structure.", "At a charge of 0 the defect can capture an electron from the conduction-band bottom, which frees 2.05 eV. The atoms then move, by 3.0 amu^½ Å in mass-weighted distance, and give 0.27 eV to phonons, so the emission peaks at 1.78 eV. Of that relaxation, 0.02 eV is the correction for the cell's size, mostly for the ions' polarisation beyond it. The motion and its forces are only those within the cell. By the forces that set off that motion, the phonons' mean energy is 33 meV, and so the Huang–Rhys factor is 8.1. That makes the band 0.22 eV wide at half its height in the cold, and 0.30 eV at 300 K. The two states' parabolas cross 2.9 eV up, which is the classical barrier to capture without light. Any error in HSE06's gap passes into these energies. Stiff modes rule the phonons' mean energy, so the Huang–Rhys factor is a lower bound. This hybrid's light, as it's calculated here, wasn't checked against measurement. In r²SCAN a carrier at a charge of 0 didn't stay localised in the larger supercell. The hybrid wasn't run there, so the first cell's small size may be what holds its own, and this capture's numbers are less sure.", "HSE06 often makes so wide a gap too narrow, by a few tenths of an eV or, in the widest, by over 2 eV, so levels may lie further from one edge or both than is given, and one just inside the true gap may be missed.", "The search can miss holes that are trapped on separate anions, and the hybrid was given a further start for them only where its notes say so, on one choice of atoms. So a state with several holes may lie lower than any here, by some tenths of an eV or more, which would move or add levels on the valence band's side.", "Only the nearest neighbours are listed, so longer bonds may be left out."], "on DD-RSH-CAM": ["Our DFT code then relaxed the perfect cell and four of the defect's structures in DD-RSH-CAM, on the same lattice. The perfect cell's atoms hardly moved. The valence-band top and the gap of 2.55 eV are DD-RSH-CAM's by our DFT code for the crystal's own cell, whose atoms were relaxed likewise, but on a k-mesh and with its symmetry kept. That hardly changed the gap. DD-RSH-CAM's share of exact exchange falls from 100% at short range to 13% at long range, which is the inverse of the crystal's electronic permittivity, and is half way between at 0.4 Å.", "At each structure's end our DFT code searched for a lower electronic state, with the net spin free. The atoms were held in that search, so it can miss a state that is lower only once they have moved. For the states that count it found none more than 0.03 eV lower.", "With r²SCAN, VASP also relaxed the states that are stable or nearly so in a larger supercell, of 96 atoms whose images lie 13.7 Å apart, and corrected them likewise. That changed their energies by +0.02 eV at 0 and +0.08 eV at −1. One more state was run in that cell, but at a charge of 0 in a form that isn't r²SCAN's stable one, a carrier that was held in the first cell didn't stay localised there by our test, which can be too strict, so its energy is less sure. DD-RSH-CAM wasn't run in that cell, and its energies at those charges are given the same changes. Any other charge takes the change of the nearest one that was repeated without a trapped carrier. Where its own hole is spread and not trapped, that state takes the change of the one without it.", "Its levels in DD-RSH-CAM aren't settled, since at a charge of +1 a carrier has a wide orbital, which in so small a cell gains up to 0.2 eV too much by exchange with itself.", "Counting from the valence-band top, the study from r²SCAN's energies, in HSE06's gap of 2.4 eV, has (0/−1) at 0.53 eV. That puts (0/−1) 1.87 eV below HSE06's conduction-band bottom. That study's energy at a charge of 0 isn't plain r²SCAN's, whose self-interaction tends to spread a carrier. The trapped hole's energy is taken from its orbital, as calculated in the same structure without that carrier.", "These further numbers aren't settled. By DD-RSH-CAM's own states, at +1, 0 and −1, (+1/0) lies 0.06 eV above the valence-band top, and (0/−1) lies 0.47 eV above the valence-band top. The energy of so spread a hole depends on the cell. At its one k-point, the perfect crystal's highest filled level lies 0.45 eV below the valence-band top, and the hole gains up to 0.23 eV by exchange with itself."]}, "run_times": ["HSE06 single point, with a search for lower states, in our DFT code, 2 runs (48 atoms): 38 to 54 s each on 8 vCPUs (AMD EPYC, Intel Xeon).", "HSE06 relaxation, with a search for lower states, in our DFT code, 5 runs (48 atoms): 34 to 403 s each on 8 vCPUs (AMD EPYC, Intel Xeon).", "HSE06 band edges of the host in our DFT code, 2 runs (8 atoms): 5 to 9 s each on 16 vCPUs (AMD EPYC).", "HSE06 relaxation of the host's own cell in our DFT code (8 atoms): 13 s on 8 vCPUs (AMD EPYC).", "DD-RSH-CAM single point, with a search for lower states, in our DFT code (48 atoms): 67 s on 8 vCPUs (AMD EPYC).", "DD-RSH-CAM relaxation, with a search for lower states, in our DFT code, 5 runs (48 atoms): 33 to 310 s each on 8 vCPUs (AMD EPYC, Intel Xeon).", "DD-RSH-CAM band edges of the host in our DFT code, 2 runs (8 atoms): 6 to 10 s each on 16 vCPUs (AMD EPYC).", "DD-RSH-CAM relaxation of the host's own cell in our DFT code (8 atoms): 36 s on 8 vCPUs (Intel Xeon).", "HSE06 single point of a reference in our DFT code, 2 runs (1 atoms): 11 to 12 s each on 8 vCPUs (AMD EPYC).", "r²SCAN single point, with a search for lower states, in our DFT code, 3 runs (48 atoms): 22 to 130 s each on 8 vCPUs (AMD EPYC, Intel Xeon).", "r²SCAN single point of a reference in our DFT code, 2 runs (1 atoms): 4 to 7 s each on 8 vCPUs (AMD EPYC, Intel Xeon)."]}